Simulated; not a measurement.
{"formula": "RhPd2Sn4", "space_group": "C2/m", "property": "Bader charges", "method": {"name": "r²SCAN, with Bader's analysis of the density", "program": "our DFT code", "known_error": "In our tests on over 100 crystals, our DFT code's and VASP's mean charges of an element differed by 0.01 e in the median, and by about 0.3 e at most, in perchlorates, where our DFT code's match a calculation with all the electrons."}, "notes": ["Sites are numbered by element in the order of the structure's list, and are given only where an element's atoms differ by 0.05 e or more.", "A Bader charge is not an oxidation state: in a salt it's usually smaller, and in an alloy it also counts how the atoms share the space.", "Our own script averages the atoms' charges, and gives any maximum of the density on a bond between two like atoms of a non-metal or metalloid to those atoms.", "Electrons between the atoms, as in an electride, count as an atom's unless the density has a maximum there.", "The values leave out spin–orbit coupling."], "values": {"mean_charges_e": {"Rh": -0.76, "Pd": -0.66, "Sn": 0.52}, "charges_of_unlike_sites_e": {"Sn1": 0.44, "Sn2": 0.6}, "mean_basin_volumes_Å3": {"Rh": 19.8, "Pd": 20.0, "Sn": 21.2}}, "structure": {"cell": {"a": 13.35, "b": 3.624, "c": 6.675, "beta": 116.48}, "sites": [["Rh", "2a", 0, 0, 0], ["Pd", "4i", 0.2524, 0, 0.299], ["Sn", "4i", 0.0941, 0, 0.4465], ["Sn", "4i", 0.3641, 0, 0.0409]], "relaxed_in": "r²SCAN", "starting_structure": "a calculated one from the Alexandria database"}, "ground_state": {"method": "r²SCAN", "program": "our DFT code", "energy_above_hull_meV_per_atom": 67, "magnetic_order": "none"}, "run_times": {"this_property": ["Our DFT code, r²SCAN single point with Bader charges (7 atoms, 648 k-points): 10 s on 16 vCPUs (Intel Xeon)."]}}